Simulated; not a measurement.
{"formula": "Mg14VSn", "space_group": "Amm2", "property": "Mössbauer parameters", "of": {"nucleus": "119Sn"}, "method": {"name": "r²SCAN", "program": "dft", "known_error": "In our tests its isomer shifts missed 27 measured ones by 0.12 mm/s on average, and its splittings were typically a quarter off, and too large for tin(II)."}, "notes": ["The parameters are for atoms at rest. Velocities are for the γ ray of 23.87 keV. The splitting has the sign of eQVzz, for the excited level's tabulated quadrupole moment Q of −132 mb (Stone, IAEA, INDC(NDS)-0833, 2021).", "The hyperfine field rests on the calculated magnetic order, leaves out its orbital and dipolar parts, and isn't given as a value. At Sb in Pd₂MnSb it was 15% too large (Phys. Rev. C 13, OSTI 7362589).", "The isomer shift is against CaSnO₃ or SnO₂, from the density at the nucleus by a straight line that is fitted to the measured shifts of 27 sites. How well it ranks similar crystals hasn't been tested.", "Spin–orbit coupling is left out, which can move the gradients at and beside Sn. In our tests it moved some heavy elements' by next to nothing, and Bi's in Bi₂Se₃ by over half.", "The gradients are those of the magnetic state, whose order, uneven filling of the orbitals or slight distortion can give a site a gradient or an asymmetry that the structure's symmetry forbids.", "Where the asymmetry is near 1, the signs and Vzz's axis say little.", "The remaining notes are on the crystal's structure and ground state.", "r²SCAN can give a metal moments that are too large, or that the real one lacks, and can choose the wrong order."], "structure": {"cell": {"a": 10.244, "b": 6.221, "c": 10.993}, "sites": [["Mg", "2a", 0, 0, 0.0003], ["Mg", "2a", 0, 0, 0.5], ["Mg", "4c", 0.2477, 0, 0.6661], ["Mg", "4c", 0.2523, 0, 0.1628], ["Mg", "4d", 0, 0.2495, 0.2513], ["Mg", "4e", 0.5, 0.2488, 0.2479], ["Mg", "8f", 0.2549, 0.2461, 0.9154], ["V", "2b", 0.5, 0, -0.0006], ["Sn", "2b", 0.5, 0, 0.5019]], "relaxed_in": "r²SCAN", "starting_structure": "a calculated one from the Alexandria database"}, "values": {"sites": {"Sn": {"isomer_shift_mm_per_s": 2.09, "quadrupole_splitting_mm_per_s": 0.63, "Vzz_1e21_V_per_m2": -6.75, "asymmetry": 0.89, "Vzz_axis": "along b (towards a neighbouring V)", "contact_hyperfine_field_T": null}}}, "ground_state": {"method": "r²SCAN", "program": "dft", "energy_above_hull_meV_per_atom": 60, "magnetic_order": "antiferromagnetic"}, "notes_on_the_results": {"notes": ["At Sn the calculation gives a contact hyperfine field of size 5.5 T.", "By Löwdin's projections, Sn's valence shell holds 1.79 s and 4.08 p electrons, of which the p orbital along the axis of Vzz holds 1.34 electrons, and the two across it 1.37 each on average. These counts move charge from anions to cations, so they compare only between sites with like neighbours, and to about 0.03 electron. In our tests an imbalance of under 0.2 electron followed the gradient poorly. In a few test crystals an s electron was worth about +3.6 mm/s of shift, and a p electron −0.4."]}, "run_times": {"this_property": ["r²SCAN single point with electric field gradients, 2 runs (32 atoms, spin-polarised): 57 s (80 k-points) and 1.7 min (160 k-points) on 16 vCPUs (AMD EPYC).", "r²SCAN single point (32 atoms, 324 k-points, spin-polarised): 7.4 min on 16 vCPUs (Intel Xeon).", "Together these used 2.7 vCPU-hours."]}}